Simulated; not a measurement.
{"formula": "Tl2GeAs2S6", "space_group": "P-3", "property": "effective masses", "method": {"name": "r²SCAN+rVV10 without spin–orbit coupling or phonons, as the bare bands' conductivity masses, averaged over each edge's carriers at 300 K", "program": "The DFT code and BoltzTraP2 26.3.1", "known_error": "In our tests against HSE06 with spin–orbit coupling, r²SCAN's mean masses were 8% off for the electrons of 12 semiconductors and 13% off for the holes of nine, which were mostly too light."}, "notes": ["A carrier's mass is the harmonic mean over directions.", "The distance to the next band is the least at one k-point, among the states within 0.1 eV of the edge.", "Spin–orbit coupling on its heavy atoms can change the masses markedly.", "Coordinates of k are in the reciprocal axes of the conventional cell.", "The remaining notes are on the crystal's structure and ground state.", "Without spin–orbit coupling, a narrow gap in r²SCAN+rVV10 of a compound of Sb, Te, Hg or Tl can be too wide as well as too narrow."], "values": {"electron_mass_mₑ": 0.38, "electron_masses_by_direction_mₑ": {"in the ab plane": 0.39, "along c": 0.35}, "electron_density_of_states_mass_mₑ": 0.38, "effective_density_of_conduction_states_at_300_K_per_cm3": 5.8e+18, "conduction_bottom_at": "A", "distance_to_the_next_conduction_band_eV": 1.38, "hole_mass_mₑ": 1.1, "hole_masses_by_direction_mₑ": {"in the ab plane": 0.91, "along c": 2.1}, "hole_density_of_states_mass_mₑ": 5.0, "effective_density_of_valence_states_at_300_K_per_cm3": 2.8e+20, "valence_top_at": "near k = (0.17, 0.03, 0.34)", "distance_to_the_next_valence_band_eV": 0.17}, "structure": {"cell": {"a": 6.52, "c": 7.103}, "sites": [["Tl", "2d", "1/3", "2/3", 0.3893], ["Ge", "1a", 0, 0, 0], ["As", "2d", "1/3", "2/3", 0.9377], ["S", "6g", 0.1166, 0.325, 0.7803]], "relaxed_in": "r²SCAN+rVV10", "starting_structure": "a calculated one from the Alexandria database"}, "ground_state": {"method": "r²SCAN+rVV10", "program": "dft", "energy_above_hull_meV_per_atom": 33, "magnetic_order": "none"}, "run_times": {"this_property": ["r²SCAN+rVV10 single point with band energies, 5 runs (11 atoms, 5×5×5 k-mesh): from 7 s (bands at 44 k-points) to 26 s (bands at 320 k-points) on 16 vCPUs (Intel Xeon), summing to 74 s.", "r²SCAN+rVV10 single point with band energies (11 atoms, 5×5×5 k-mesh, bands at 1 k-point): 15 s on 4 vCPUs (Intel Xeon).", "BoltzTraP2, band interpolation and Boltzmann transport (11 atoms, 4 bands, 563 irreducible k-points): 5 s on 4 vCPUs (AMD EPYC).", "Together these used 21 vCPU-minutes."]}}